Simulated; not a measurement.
{"formula": "La6SbAs2Se3", "space_group": "C2/m", "property": "orbital make-up of the electronic states", "method": {"name": "r²SCAN+rVV10, with Löwdin's projections of the states", "program": "our DFT code", "known_error": "In our tests on 61 crystals, our DFT code and VASP agreed within 0.05 eV on a centre and 1 point on a share nine times in ten, but another choice of orbitals often changes a share by 10 to 60% of itself, and typically moves a centre by 0.1 eV, or by 0.3 for an early metal's d and 0.7 for a metal's p."}, "notes": ["Our DFT code projects the states on free atoms' orbitals, made orthogonal by Löwdin's method, and our own script averages over energy, so counts and shares are approximate.", "A shell's centre is the mean energy of the middle 80% of its filled states, over all its element's atoms, and its marks are the means around their 10% and 90% points. Its count includes its share of the bonds, so a formally empty shell has one too.", "Energies are from the Fermi level, and states are counted down to −12 eV, or −17 for La 5d, Sb 5s, Sb 5p, As 4s, As 4p and Se 4p. A shell may have gaps between its marks, so its centre is a mean and needn't be a level. Weight in a distant band can pull a mark far out, and the centre too.", "Densities of states are of both spins, and are converged to about 5%, except beside narrow peaks and in dips. Those at the Fermi level are averaged over about 0.1 eV, so beside a steep edge they take in its tail.", "The rest of the states lies in shells that aren't named, such as most elements' outer s, or in no orbital, as between the atoms. Most metals' empty p shells aren't projected on, so their neighbours' counts and shares take in part of that weight.", "The d shell of La is wide enough to take in part of the neighbours' states, so its weight in the filled states and at the Fermi level can be too high.", "The f shell of La is empty in the free atom, so its count is mixed in from other states, and its weight in the filled states and at the Fermi level depends much on the projection.", "These states are calculated without spin–orbit coupling, which would split Sb 5p and Se 4p."], "structure": {"cell": {"a": 19.06, "b": 4.381, "c": 8.756, "beta": 103.03}, "sites": [["La", "4i", 0.169, 0, 0.5785], ["La", "4i", 0.1702, 0, 0.0932], ["La", "4i", 0.4968, 0, 0.7402], ["Sb", "2a", 0, 0, 0], ["As", "4i", 0.3324, 0, 0.6655], ["Se", "2c", 0, 0, 0.5], ["Se", "4i", 0.3351, 0, 0.1669]], "relaxed_in": "r²SCAN+rVV10", "starting_structure": "a calculated one from the Alexandria database"}, "values": {"filled_shells": {"La 5d": {"electrons_per_atom": 2.0, "centre_eV": null, "lower_mark_eV": null, "upper_mark_eV": -0.4}, "La 4f": {"electrons_per_atom": 0.2, "centre_eV": -2.27, "lower_mark_eV": -4.7, "upper_mark_eV": -0.2}, "Sb 5s": {"electrons_per_atom": 1.4, "centre_eV": -9.25, "lower_mark_eV": -9.3, "upper_mark_eV": -8.9}, "Sb 5p": {"electrons_per_atom": 3.6, "centre_eV": -2.37, "lower_mark_eV": -3.3, "upper_mark_eV": -1.9}, "As 4s": {"electrons_per_atom": 1.5, "centre_eV": -10.59, "lower_mark_eV": -10.7, "upper_mark_eV": -10.5}, "As 4p": {"electrons_per_atom": 3.8, "centre_eV": -2.62, "lower_mark_eV": -3.3, "upper_mark_eV": -2.2}, "Se 4p": {"electrons_per_atom": 4.5, "centre_eV": -4.26, "lower_mark_eV": -4.8, "upper_mark_eV": -3.2}}, "states_at_the_fermi_level_per_eV_per_atom": 0.4, "mean_states_per_eV_per_atom_in_ranges_from_the_fermi_level": {"−1.5 to 0 eV": 0.17, "−0.3 to 0 eV": 0.35, "0 to 0.3 eV": 0.43, "0 to 1.5 eV": 0.88}, "shares_at_the_fermi_level_percent": {"La 5d": 74, "La 4f": 14, "Se 4p": 4, "As 4p": 3, "Sb 5p": 2, "the rest": 4}, "states_at_the_fermi_level_per_eV_per_atom_of_its_element": {"La 5d": 0.59, "La 4f": 0.11, "Sb 5s": 0.002, "Sb 5p": 0.098, "As 4s": 0.001, "As 4p": 0.063, "Se 4p": 0.057}}, "ground_state": {"method": "r²SCAN+rVV10", "program": "our DFT code", "energy_above_hull_meV_per_atom": 13, "magnetic_order": "none"}, "notes_on_the_results": {"notes": ["Part of La 5d lies far down, among the s bands, which pull its lower mark down to −8.4 eV, and can pull its centre too, which comes out at −3.06 eV, so neither is given as a value.", "Within 1.5 eV of the Fermi level the density of states, per eV and atom and averaged over about 0.1 eV, is highest (2.92) at the upper end of that range. Within 1.5 eV of the Fermi level it is lowest (0.004) at −1.35 eV."]}, "run_times": {"this_property": ["Our DFT code, r²SCAN+rVV10 single point with density of states (12 atoms, 256 k-points, 2,048-point k-mesh for the density of states): 2.4 min on 16 vCPUs (AMD EPYC)."]}}